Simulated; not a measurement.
{"formula": "C3H5ClN2O", "space_group": "P2_1/c", "property": "band gap", "method": {"name": "HSE06, without phonons or spin–orbit coupling, but for the values that name the coupling", "program": "dft", "known_error": "In our tests on crystals of molecules or rare-gas atoms, HSE06's gap was 2 to 4.6 eV narrower than our G₀W₀'s and 3.8 narrower than one measured band gap, though 0.3 above one edge of absorption."}, "notes": ["Coordinates of k are in the reciprocal axes of the conventional cell."], "structure": {"cell": {"a": 4.178, "b": 10.614, "c": 11.509, "beta": 108.26}, "sites": [["C", "4e", 0.1194, 0.0765, 0.2067], ["C", "4e", 0.2203, 0.5523, 0.8673], ["C", "4e", 0.3637, 0.6022, 0.7863], ["H", "4e", 0.0515, 0.2054, 0.4055], ["H", "4e", 0.0174, 0.1523, 0.1438], ["H", "4e", 0.2112, 0.5838, 0.9551], ["H", "4e", 0.3713, 0.5374, 0.6133], ["H", "4e", 0.5001, 0.6885, 0.7893], ["O", "4e", 0.1119, 0.6354, 0.1366], ["N", "4e", 0.0719, 0.0581, 0.3147], ["N", "4e", 0.2998, 0.5208, 0.6895], ["Cl", "4e", 0.3987, 0.1788, 0.9805]], "relaxed_in": "r²SCAN+rVV10", "starting_structure": "a measured one from the Crystallography Open Database"}, "values": {"band_gap_eV": 5.67, "gap_type": "indirect", "valence_top_at": "Γ", "conduction_bottom_at": "zone-boundary point k = (0.5, 0, 0)", "least_direct_gap_eV": 5.86, "least_direct_gap_at": "zone-boundary point k = (0.5, 0, 0)", "band_gap_with_spin_orbit_eV": 5.67}, "ground_state": {"method": "r²SCAN+rVV10", "program": "dft", "energy_above_hull_meV_per_atom": 346, "band_gap_eV": 4.71, "magnetic_order": "none"}, "notes_on_the_results": {"notes": ["Spin–orbit coupling doesn't change the gap in r²SCAN on this structure, and so is taken not to change HSE06's."]}, "run_times": {"this_property": ["HSE06 single point with band energies (48 atoms, 12 k-points, bands at 7 k-points): 33 s on 16 vCPUs (Intel Xeon).", "r²SCAN single point, 2 runs (48 atoms): 6 s (24 k-points) and 6 s (90 k-points) on 16 vCPUs.", "r²SCAN single point with band energies, 3 runs (48 atoms, 24 k-points): from 9 s (bands at 20 k-points) to 26 s (bands at 75 k-points) on 16 vCPUs (Intel Xeon), summing to 46 s.", "r²SCAN+SOC single point with band energies (48 atoms, 24 k-points, with a search for the band edges over many further k-points): 23 s on 16 vCPUs (Intel Xeon).", "Together these used 30 vCPU-minutes.", "Of these, the runs added for a study of the band edges with spin–orbit coupling (methods run: r²SCAN, r²SCAN+SOC) used 22 vCPU-minutes.", "A calculation may also rest on runs that weren't added for it."]}}